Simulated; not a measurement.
{"formula": "KLiZnO2", "space_group": "C2/m", "property": "electronic permittivity and Born charges", "method": {"name": "HSE06 perturbation theory, with the ions held, on the structure from r²SCAN", "program": "dft", "known_error": "In our tests of HSE06 on 19 crystals without moments, the electronic permittivity was typically 2% from the measured one, and at worst 35% too low."}, "notes": ["The indices and the reflectance, at normal incidence, hold well below the gap and above the vibrations, and the polarisability is by Clausius and Mossotti's relation. A single permittivity is a mean over directions, and the single index and the reflectance follow from the mean electronic permittivity. The principal indices are listed lowest first, and the birefringence is their spread.", "Tensors have x along a and y in the plane of a and b, and a Born tensor is that of the atom at its site's listed position, with a row for each direction of the field. An element's sites are numbered in the structure's order.", "The structure's stability wasn't tested in HSE06.", "The remaining notes are on the crystal's structure and ground state.", "The gap in r²SCAN is typically 20 to 30% too narrow, by our tests."], "values": {"electronic_permittivity": 3.03, "refractive_index": 1.74, "principal_refractive_indices": [1.718, 1.735, 1.773], "birefringence": 0.055, "reflectance_below_the_gap": 0.073, "electronic_polarisability_Å3_per_formula_unit": 6.13, "electronic_permittivity_tensor": [[2.96, 0, -0.02], [0, 3.14, 0], [-0.02, 0, 3.0]], "born_charges_e": [{"site": "K", "mean": 1.2, "tensor": [[1.17, 0, 0.04], [0, 1.09, 0], [0.04, 0, 1.35]]}, {"site": "Li", "mean": 0.93, "tensor": [[1.1, 0, 0.04], [0, 0.95, 0], [0.06, 0, 0.74]]}, {"site": "Zn", "mean": 1.78, "tensor": [[1.56, 0, -0.17], [0, 2.17, 0], [-0.17, 0, 1.62]]}, {"site": "O1", "mean": -1.91, "tensor": [[-2.25, 0, 0], [0, -1.66, 0], [-0.07, 0, -1.83]]}, {"site": "O2", "mean": -2.0, "tensor": [[-1.59, 0, 0.09], [0, -2.54, 0], [0.15, 0, -1.87]]}]}, "structure": {"cell": {"a": 10.758, "b": 3.331, "c": 8.196, "beta": 120.06}, "sites": [["K", "4i", 0.163, 0, 0.1305], ["Li", "4i", 0.3411, 0, 0.555], ["Zn", "4i", 0.0441, 0, 0.6827], ["O", "4i", 0.1617, 0, 0.5616], ["O", "4i", 0.4626, 0, 0.1946]], "relaxed_in": "r²SCAN", "starting_structure": "a calculated one from the Materials Project"}, "ground_state": {"method": "r²SCAN", "program": "dft", "energy_above_hull_meV_per_atom": 0, "magnetic_order": "none"}, "run_times": {"this_property": ["HSE06 single point (10 atoms, 36 k-points): 8 s on 16 vCPUs (AMD EPYC).", "HSE06 DFPT permittivity and Born charges with their ground state (10 atoms, 36 k-points, further k-points of its own for the field's response): 26 s on 16 vCPUs (AMD EPYC).", "Together these used 9.1 vCPU-minutes."]}}